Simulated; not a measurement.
{"formula": "SrCd2MnF8", "space_group": "I-4", "property": "magnetocrystalline anisotropy and orbital moments", "method": {"name": "r²SCAN with spin–orbit coupling, by second variation with a local stand-in for r²SCAN's exchange–correlation kernel in the spins' response", "program": "dft", "known_error": "On insulators with first-row d³ or high-spin d⁵ ions in our tests, it missed the measured anisotropy by up to 0.35 meV per magnetic atom."}, "notes": ["These values belong to the calculated collinear order, which may well not be the real one, and another order would have others.", "The finest k-mesh has 600 points, with 98 empty bands and a smearing of 0.05 eV.", "The anisotropy is for 0 K, and includes the dipolar energy.", "An element's sites are numbered as they come in the structure.", "The remaining notes are on the crystal's structure and ground state.", "In our tests on five chlorides and bromides, the gap in r²SCAN with a U was up to 1.5 eV too narrow. We have tested no fluoride, whose gap may be several eV too narrow.", "r²SCAN+U can choose the wrong magnetic order, or give one to a crystal that really has none."], "caution": "Some of these results are doubtful; see the notes after them.", "values": {"anisotropy_constant_MJ_per_m3": -0.0082, "anisotropy_energy_meV_per_magnetic_atom": -0.0084, "easy_plane_at_right_angles_to": "c", "direction_is_clear_of_the_known_error": false, "spin_magnetisation_T": 0.36}, "structure": {"cell": {"a": 5.472, "c": 10.961}, "sites": [["Sr", "2a", 0, 0, 0], ["Cd", "2b", 0, 0, 0.5], ["Cd", "2c", 0, 0.5, 0.25], ["Mn", "2d", 0, 0.5, 0.75], ["F", "8g", 0.2117, 0.2609, 0.3818], ["F", "8g", 0.2237, 0.7229, 0.8593]], "relaxed_in": "r²SCAN+U (U = 1.7 eV on Mn)", "starting_structure": "a calculated one from the Alexandria database"}, "ground_state": {"method": "r²SCAN+U", "program": "dft", "energy_above_hull_meV_per_atom": 31, "magnetic_order": "ferromagnetic", "kind_of_order_is_decided_in_this_method": false}, "notes_on_the_results": {"notes": ["Spin–orbit coupling is added to the collinear state by second variation. In r²SCAN the spin moments within atomic spheres are Mn 4.24, F2 0.03 μB. This calculation leaves out the U, so its moments and gap differ from the ground state's. Without spin–orbit coupling, and on a rough k-mesh, the gap is about 2.4 eV.", "The spins come out lying in the plane at right angles to c. Along c they cost 0.0084 meV per magnetic atom more, so K = −0.0082 MJ/m³, to within about 0.0042 from the k-points and their smearing. K is too near its error, so which direction is easier isn't settled.", "In meV per magnetic atom, the energy along a less that along c is made of −0.0014 from spin–orbit coupling in second variation and −0.0069 from the dipolar fields of every atom's moment, an anion's too (without a sample's shape). Half the change in each element's spin–orbit energy is Sr −0.0004, Cd +0.0007, Mn −0.0025, F +0.0007. That splits what two elements cause together equally between them, and would add up to the first part if second order were exact.", "Orbital moments within atomic spheres are all under 0.002 μB.", "The anisotropy field 2|K|/M would be 0.058 T, but no field, magnetic hardness or energy product is given as a value, since K's sign isn't settled.", "The remaining notes are on the crystal's structure and ground state.", "The magnetic order is undecided, since the lowest states are too close to rank with confidence.", "The gap depends on the order: in r²SCAN+U and on the same k-points, another state, with opposed spins and no net moment, has a gap that is 0.17 eV wider."]}, "run_times": {"this_property": ["r²SCAN single point with force-theorem magnetic anisotropy (12 atoms, 75 k-points, spin-polarised): 1.8 min on 4 vCPUs (Intel Xeon).", "r²SCAN single point with force-theorem magnetic anisotropy (12 atoms, 75 k-points, 600-point k-mesh for the non-self-consistent bands, spin-polarised): 60 s on 16 vCPUs (Intel Xeon).", "pymatgen, Ewald sums of magnetic dipoles: 1 s on 4 vCPUs (Intel Xeon).", "Together these used 23 vCPU-minutes."]}}